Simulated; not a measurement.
{"reaction": "NbCl4(OH) → NbCl4 + OH", "what": "Loss of OH from tetrachloro(hydroxo)niobium as a radical, in the gas", "ligands": {"OH": "hydroxo"}, "about": "Each species is calculated as one uncharged molecule in vacuum, in its lowest form found, whatever its form in a real solid, liquid or vapour. Molecules are chosen to fill series, and some have never been made.", "series": ["Loss of OH from MCl4(OH) as a radical, in the gas", "Loss of X from NbCl4X as a radical, in the gas", "Loss of OH from Nb(OH)Z4 as a radical, in the gas"], "method": {"program": "The DFT code, in Gaussian basis sets, with all electrons and scalar relativity (X2C).", "structures": "Shapes, conformers and spins were searched with the learned potential OrbMol-v2. The lowest few of each spin were then relaxed in PBE0-D3(BJ), which also gave the harmonic vibrations. That used x2c-TZVPPall on C and H, and the energies' basis on other atoms.", "energies": "Single points on those structures, each with a search for lower electronic states, in x2c-TZVPPall (quadruple zeta from K on) with added diffuse functions, and with no counterpoise correction. Open shells are unrestricted, and so is a singlet where that lowers it. Each species has the spin that is lowest in ωB97M-V, which is the main method. ωB97M(2) is a double hybrid. Its second-order term can fail badly for a partly filled d shell, above all in the first row.", "CCSD(T)": "On restricted Hartree–Fock orbitals, in x2c-TZVPPall, plus MP2's change on going to x2c-QZVPPall with added diffuse functions. Hf to Hg instead have cc-pwCVTZ-PP and cc-pwCVQZ-PP, with core potentials. The valence is correlated, with any shells just under it, and the rest is frozen. It isn't extrapolated to a complete basis.", "thermal_terms": "An ideal gas at 1 bar, of rigid rotors with PBE0-D3(BJ)'s unscaled harmonic vibrations. The entropy of modes under about 100 cm⁻¹ is damped by Grimme's formula. Only one conformer counts, so entropies and free energies of floppy molecules are rough. All the methods share these terms, and the spin–orbit shift.", "charges_and_bond_orders": "Intrinsic charges and spin populations come from the DFT code's own form of intrinsic atomic orbitals, and bond orders are Wiberg–Mayer indices in similar orbitals.", "spin_orbit_coupling": "Its shift is that of self-consistent two-component PBE0, in a triple-zeta basis with spin–orbit core potentials on heavy atoms. A light degenerate radical has its first-order lowering instead, and a free F, Cl or Br atom has its hydride's shift plus that lowering (an atom's from the DFT code's built-in PBE atom)."}, "check_against_measurements": "This reaction counts as unchecked, as the check had too few cases like it. On 30 measured transition metals' bond enthalpies (nearly all to F, Cl or methyl, and none of them to Zr or Hf), ωB97M-V is off by a mean of 18 kJ/mol (4.8%), and passes the marks that were set beforehand.", "check_of_the_search": "Of 139 random reactions that were searched again, with 2.5 times the effort and other random starts, 0 of 263 species and 2 of 32 saddles came out over 4 kJ/mol lower. The largest fall in a barrier was 41 kJ/mol (13%). The reaction enthalpies moved by a mean of 0.1 kJ/mol (0.04%). That leaves out 1 whose repeat hadn't ended.", "products_less_reactants": {"enthalpy_at_298_K_kJ_per_mol": {"ωB97M-V": 333.5, "PBE0-D3(BJ)": 335.4, "r²SCAN-D4": 356.9, "ωB97M(2)": 349.4, "CCSD(T)": 343.9}, "agreement": "The 5 values agree on its sign. They span 23 kJ/mol, or 7% of ωB97M-V's.", "its_parts_kJ_per_mol": {"ωB97M-V electronic energy": 343.0, "spin–orbit shift": -1.1, "PBE0-D3(BJ) zero-point energy": -13.6, "heating to 298 K": 5.2}, "PBE0-D3(BJ)_entropy_at_298_K_J_per_mol_K": 156, "ωB97M-V_Gibbs_energy_at_1_bar_kJ_per_mol": {"298 K": 287, "500 K": 256, "700 K": 227}, "D3(BJ)_dispersion's_part_of_PBE0's_value_kJ_per_mol": 7.0}, "the_broken_bond_in_PBE0-D3(BJ)": {"ligand": "OH", "distances_Å": {"Nb–O": 1.861}, "bond_order": 1.09, "relaxed_force_constant_N_per_m": 361, "ligand's_intrinsic_charge_e": -0.25, "ligand's_Bader_charge_e": -0.48, "electronic_energy_to_part_the_unrelaxed_fragments_kJ_per_mol": 441, "their_relaxation_afterwards_kJ_per_mol": {"the rest": -95, "the ligand": 0}}, "ceilings_on_the_rate": {"method": "A rough ceiling, as no path was searched: the equilibrium constant, times the rate at which the two products would rejoin if every collision of hard spheres 5 Å across did so, and at most kT/h. A barrier to rejoining, a change of spin or the need to line up makes the real rate lower, perhaps by powers of ten. It's the forward rate alone, in the high-pressure limit, so a small molecule at a reactor's pressure can be far slower, and a surface far faster. The rates aren't checked against measurements, and an error of 10 kJ/mol changes one 8-fold at 300 °C. The methods share their entropies, whose error can be tenfold too, and isn't in the spread.", "200 °C": {"log10_of_the_rate_per_s": {"ωB97M-V": -18.8, "PBE0-D3(BJ)": -19.0, "r²SCAN-D4": -21.3, "ωB97M(2)": -20.5, "CCSD(T)": -19.9}, "spread_across_methods_in_powers_of_ten": 2.6, "in_ωB97M-V": {"set_by": "the products' parting", "ΔH_kJ_per_mol": 333, "log10_of_the_prefactor_of_exp(−ΔH/RT)_per_s": 18.0}}, "300 °C": {"log10_of_the_rate_per_s": {"ωB97M-V": -12.4, "PBE0-D3(BJ)": -12.6, "r²SCAN-D4": -14.6, "ωB97M(2)": -13.9, "CCSD(T)": -13.4}, "spread_across_methods_in_powers_of_ten": 2.1, "in_ωB97M-V": {"set_by": "the products' parting", "ΔH_kJ_per_mol": 332, "log10_of_the_prefactor_of_exp(−ΔH/RT)_per_s": 17.9}}, "400 °C": {"log10_of_the_rate_per_s": {"ωB97M-V": -8.0, "PBE0-D3(BJ)": -8.1, "r²SCAN-D4": -9.8, "ωB97M(2)": -9.2, "CCSD(T)": -8.8}, "spread_across_methods_in_powers_of_ten": 1.8, "in_ωB97M-V": {"set_by": "the products' parting", "ΔH_kJ_per_mol": 331, "log10_of_the_prefactor_of_exp(−ΔH/RT)_per_s": 17.7}}}, "species": [{"species": "NbCl4(OH)", "name": "tetrachloro(hydroxo)niobium", "formula": "HCl4NbO", "spin": "singlet", "starts_relaxed": {"by the learned potential": 24, "by DFT, until clearly higher": 4}, "in_PBE0-D3(BJ)": {"bonds_to_the_centre": [{"ligand": "Cl", "count": 2, "distances_Å": {"Nb–Cl": 2.272}, "bond_order": 1.02, "relaxed_force_constant_N_per_m": 231, "ligand's_intrinsic_charge_e": -0.27}, {"ligand": "Cl", "count": 1, "distances_Å": {"Nb–Cl": 2.342}, "bond_order": 0.86, "relaxed_force_constant_N_per_m": 188, "ligand's_intrinsic_charge_e": -0.36}, {"ligand": "Cl", "count": 1, "distances_Å": {"Nb–Cl": 2.306}, "bond_order": 0.96, "relaxed_force_constant_N_per_m": 222, "ligand's_intrinsic_charge_e": -0.29}, {"ligand": "OH", "count": 1, "distances_Å": {"Nb–O": 1.861}, "bond_order": 1.09, "relaxed_force_constant_N_per_m": 361, "ligand's_intrinsic_charge_e": -0.25}], "angles_degrees": {"Cl–Nb–Cl": [90, 92, 119, 176], "Cl–Nb–O": [87, 89, 120]}, "centre's_charge_e": {"intrinsic": 1.44, "Bader": 2.56}, "dipole_moment_D": 1.42, "highest_filled_level_eV": -9.04, "orbital_gap_eV": 4.93, "zero_point_energy_kJ_per_mol": 49.1, "entropy_at_298_K_J_per_mol_K": 406, "strongest_harmonic_infrared_bands_[cm⁻¹,km/mol]": [[372, 90], [392, 232], [440, 146], [614, 277], [3867, 198]], "atoms_Å": "Nb 0.000 0.000 0.000; Cl 2.046 -0.954 -0.260; Cl -0.842 -1.298 -1.758; Cl -1.496 -0.943 1.428; Cl 0.786 1.419 1.639; O -0.474 1.493 -1.005; H -0.886 1.405 -1.869"}}, {"species": "NbCl4", "name": "niobium tetrachloride", "formula": "Cl4Nb", "spin": "doublet", "⟨S²⟩_in_ωB97M-V": 0.753, "starts_relaxed": {"by the learned potential": 16, "by DFT, until clearly higher": 5}, "in_PBE0-D3(BJ)": {"bonds_to_the_centre": [{"ligand": "Cl", "count": 4, "distances_Å": {"Nb–Cl": 2.266}, "bond_order": 1.05, "relaxed_force_constant_N_per_m": 267, "ligand's_intrinsic_charge_e": -0.29}], "angles_degrees": {"Cl–Nb–Cl": [106, 118]}, "centre's_charge_e": {"intrinsic": 1.18, "Bader": 2.12}, "centre's_intrinsic_spin_population": 0.91, "dipole_moment_D": 0.0, "highest_filled_level_eV": -6.36, "orbital_gap_eV": 2.58, "zero_point_energy_kJ_per_mol": 13.0, "entropy_at_298_K_J_per_mol_K": 378, "strongest_harmonic_infrared_bands_[cm⁻¹,km/mol]": [[109, 4], [415, 103], [442, 233]], "atoms_Å": "Nb 0.000 0.000 0.000; Cl 0.593 -2.025 -0.827; Cl -2.192 0.345 0.462; Cl 0.523 1.496 -1.620; Cl 1.076 0.185 1.986"}}, {"species": "OH", "name": "hydroxyl radical", "formula": "HO", "smiles": "[OH]", "spin": "doublet", "⟨S²⟩_in_ωB97M-V": 0.753}], "run_times": ["search over shapes, conformers and spins, with the learned potential OrbMol-v2, 3 runs (2 to 7 atoms): 14 to 31 s each on 4 vCPUs (AMD EPYC, Intel Xeon).", "PBE0-D3(BJ) relaxations and vibrations, in the DFT code, 3 runs (2 to 7 atoms): 5 to 1,064 s each on 4 vCPUs (AMD EPYC).", "single points in four functionals, with PBE0's charges and bond orders, in the DFT code, 3 runs (2 to 7 atoms): 8 to 113 s each on 4 vCPUs (AMD EPYC).", "PBE0 single points without and with spin–orbit coupling, in the DFT code, 3 runs (2 to 7 atoms): 4 to 57 s each on 4 vCPUs (AMD EPYC).", "CCSD(T) in a triple-zeta basis, and MP2 in a quadruple-zeta one, in the DFT code (7 atoms): 54 s on 16 vCPUs (AMD EPYC).", "CCSD(T) in a triple-zeta basis, and MP2 in a quadruple-zeta one, in the DFT code (5 atoms): 465 s on 8 vCPUs (AMD EPYC).", "CCSD(T) in a triple-zeta basis, and MP2 in a quadruple-zeta one, in the DFT code (2 atoms): 3 s on 4 vCPUs (AMD EPYC).", "PBE0-D3(BJ) single points of the two unrelaxed fragments, in the DFT code (5 atoms): 16 s on 4 vCPUs (AMD EPYC)."]}